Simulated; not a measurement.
{"formula": "Cd5TeS4", "space_group": "I-4m2", "property": "point defect", "of": {"defect": "N on Te's site"}, "method": {"name": "HSE06 supercell at one k-point, with the atoms held where r²SCAN+rVV10 left them after a search in PBEsol, and corrected for its size", "program": "VASP 6.6.1, with our DFT code for the band gap and the permittivities, and pydefect 0.10.1 for the correction", "known_error": "Only two deep acceptors' levels were checked, which were 0.06 and 0.13 eV deeper than measured; it binds localised holes less deeply than our study in r²SCAN, by up to 2 eV in the widest gaps."}, "notes": ["Charges from +1 to −1 were calculated, in a supercell of 50 atoms whose images lie 9.5 Å apart. There, at one mean-value k-point, away from Γ, VASP relaxed nine defect structures with PBEsol, and then, with r²SCAN+rVV10, the best at each charge that the defect held. A relaxation stops, often at its first step in the second functional, once it is predicted to gain under 4 meV more in the first or 8 meV in the second, and that gain is counted. One that runs out of steps may have up to 50 meV left. The size correction (after Kumagai and Oba) uses a static permittivity of 9.4 to 9.6 by axis.", "Only the nearest neighbours are listed, so longer bonds may be left out.", "The remaining notes are on the crystal's structure and ground state.", "Without spin–orbit coupling, a narrow gap in r²SCAN+rVV10 of a compound of Sb, Te, Hg or Tl can be too wide as well as too narrow.", "With spin–orbit coupling a gap in r²SCAN+rVV10 is usually too narrow, so it needn't be nearer the real one than the gap without."], "caution": "The crystal's structure or ground state is in some doubt; see the notes after the results.", "structure": {"cell": {"a": 4.256, "c": 29.538}, "sites": [["Cd", "2a", 0, 0, 0], ["Cd", "4e", 0, 0, 0.1896], ["Cd", "4e", 0, 0, 0.4056], ["Te", "2c", 0, 0.5, 0.25], ["S", "4f", 0, 0.5, 0.0472], ["S", "4f", 0, 0.5, 0.6418]], "relaxed_in": "r²SCAN+rVV10", "starting_structure": "a calculated one from the Materials Project"}, "values": {"host_band_gap_eV": 1.38, "stable_charges": [0, -1], "further_charges_may_be_stable": true, "transition_levels": [{"charges": "0/-1", "above_valence_band_eV": 0.16, "below_conduction_band_eV": 1.22}]}, "ground_state": {"method": "r²SCAN+rVV10", "program": "our DFT code", "energy_above_hull_meV_per_atom": 23, "magnetic_order": "none"}, "notes_on_the_results": {"notes": ["VASP then ran HSE06 on three of the defect's structures and on the perfect cell, with the atoms held. Those are the states that were stable in r²SCAN or might become so, and the hybrid hasn't tested any other charge. The valence-band top is the perfect cell's highest level, moved by r²SCAN's step from its k-point to the true top, and the gap of 1.4 eV is HSE06's by our DFT code. These values leave out spin–orbit coupling, which narrows the ground state's gap by 0.15 eV.", "As the Fermi level rises through the gap, the defect's charge goes from 0 to −1. (0/−1) lies 0.16 eV above the valence-band top and 1.22 eV below the conduction-band bottom. No positive state was found to be stable in the gap (but no starting structure put a second hole into the first one's distortion).", "Counting from the valence-band top, the study from r²SCAN+rVV10's energies, in the same gap, has (0/−1) at 0.26 eV. That study's energy at a charge of 0 isn't plain r²SCAN's, whose self-interaction tends to spread a carrier. The trapped hole's energy is taken from its orbital, as calculated in the same structure without that carrier.", "At a charge of −1, it has 4 Cd at 2.18 Å, where Te had 4 Cd at 2.78 Å. At a charge of 0, with one unpaired electron and 69% of the atoms' spin on one N, it has 4 Cd at 2.24 to 2.35 Å, where Te had 4 Cd at 2.78 Å.", "The remaining notes are on the crystal's structure and ground state.", "Learned potentials relaxed some other structures of this formula and put them higher, and DFT didn't calculate them, so one may still be lower."]}, "run_times": {"this_property": ["Our DFT code, r²SCAN single point, 2 runs (10 atoms): 16 s (49 k-points) and 19 s (144 k-points) on 4 vCPUs.", "Our DFT code, r²SCAN single point with band energies, 2 runs (10 atoms, 100 k-points): 25 s (bands at 16 k-points) and 37 s (bands at 75 k-points) on 4 vCPUs (AMD EPYC).", "Our DFT code, HSE06 single point with band energies (10 atoms, 81 k-points, bands at 1 k-point): 1.8 min on 16 vCPUs (Intel Xeon).", "Our DFT code, r²SCAN single point with band energies (10 atoms, 81 k-points, bands at 4 k-points): 7 s on 4 vCPUs (AMD EPYC 9R45).", "Our DFT code, r²SCAN DFPT Γ-point phonons, permittivity and Born charges with their ground state (10 atoms, 100 k-points, 675-point k-mesh for the density and further k-points of its own for the field's response): 9 s on one H100 GPU.", "pydefect, finite-size charge corrections, 13 runs: 2 to 4 s each on 4 vCPUs (AMD EPYC), summing to 34 s.", "Its runs, timed or not, include those on the perfect crystal, and the semilocal search for the defect's structures."]}}